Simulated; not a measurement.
{"formula": "Rh2MnSi", "space_group": "P4/mmm", "property": "Bader charges", "method": {"name": "r²SCAN, with Bader's analysis of the density", "program": "our DFT code", "known_error": "In our tests on over 100 crystals, our DFT code's and VASP's mean charges of an element differed by 0.01 e in the median, and by about 0.3 e at most, in perchlorates, where our DFT code's match a calculation with all the electrons."}, "notes": ["A Bader charge is not an oxidation state: in a salt it's usually smaller, and in an alloy it also counts how the atoms share the space.", "Our own script averages the atoms' charges, and gives any maximum of the density on a bond between two like atoms of a non-metal or metalloid to those atoms.", "Electrons between the atoms, as in an electride, count as an atom's unless the density has a maximum there.", "The remaining notes are on the crystal's structure and ground state.", "r²SCAN can give a metal moments that are too large, or that the real one lacks, and can choose the wrong order."], "structure": {"cell": {"a": 4.157, "c": 3.067}, "sites": [["Rh", "2e", 0, 0.5, 0.5], ["Mn", "1a", 0, 0, 0], ["Si", "1c", 0.5, 0.5, 0]], "relaxed_in": "r²SCAN", "starting_structure": "a calculated one from the Open Quantum Materials Database"}, "values": {"mean_charges_e": {"Rh": -0.72, "Mn": 0.9, "Si": 0.54}, "mean_basin_volumes_Å3": {"Rh": 16.0, "Mn": 9.5, "Si": 11.5}}, "ground_state": {"method": "r²SCAN", "program": "our DFT code", "energy_above_hull_meV_per_atom": 78, "magnetic_order": "ferromagnetic"}, "notes_on_the_results": {"notes": ["The remaining notes are on the crystal's structure and ground state.", "The crystal lies 78 meV per atom above another structure of this formula, one from the Materials Project in space group Fm-3m."]}, "run_times": {"this_property": ["Our DFT code, r²SCAN single point with Bader charges (4 atoms, 3,840 k-points, spin-polarised): 2.1 min on 4 vCPUs (Intel Xeon)."]}}